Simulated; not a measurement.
{"formula": "Sc3Hf3FeBi2", "space_group": "P-62m", "property": "Bader charges", "method": {"name": "r²SCAN, with Bader's analysis of the density", "program": "our DFT code", "known_error": "In our tests on over 100 crystals, our DFT code's and VASP's mean charges of an element differed by 0.01 e in the median, and by about 0.3 e at most, in perchlorates, where our DFT code's match a calculation with all the electrons."}, "notes": ["A Bader charge is not an oxidation state: in a salt it's usually smaller, and in an alloy it also counts how the atoms share the space.", "Our own script averages the atoms' charges, and gives any maximum of the density on a bond between two like atoms of a non-metal or metalloid to those atoms.", "Electrons between the atoms, as in an electride, count as an atom's unless the density has a maximum there.", "The values leave out spin–orbit coupling.", "The remaining notes are on the crystal's structure and ground state.", "r²SCAN puts the magnetic metals Cr, Fe and Co too low in energy beside many of their compounds, so one that has been made can seem unstable, most of all where that element is among its competing phases.", "r²SCAN can give a metal moments that are too large, or that the real one lacks, and can choose the wrong order."], "values": {"mean_charges_e": {"Sc": 1.41, "Hf": 0.67, "Fe": -2.54, "Bi": -1.85}, "mean_basin_volumes_Å3": {"Sc": 13.3, "Hf": 21.0, "Fe": 26.2, "Bi": 37.8}}, "structure": {"cell": {"a": 7.714, "c": 3.968}, "sites": [["Sc", "3f", 0.389, 0, 0], ["Hf", "3g", 0.7762, 0, 0.5], ["Fe", "1a", 0, 0, 0], ["Bi", "2d", "1/3", "2/3", 0.5]], "relaxed_in": "r²SCAN", "starting_structure": "a calculated one from the Open Quantum Materials Database"}, "ground_state": {"method": "r²SCAN", "program": "our DFT code", "energy_above_hull_meV_per_atom": 66, "magnetic_order": "ferromagnetic"}, "run_times": {"this_property": ["Our DFT code, r²SCAN single point with Bader charges (9 atoms, 624 k-points, spin-polarised): 4.1 min on 4 vCPUs (Intel Xeon)."]}}